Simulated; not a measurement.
{"material": "amorphous SiO₂/largely crystalline HfO₂ with an oxide layer of Ta", "family": "dipole layers between amorphous silica and largely crystalline hafnia", "design": {"dopant": "Ta", "codopant": null, "share": 50}, "added_cations_1e14_per_cm2": {"Ta": 7.26}, "method": "Learned potentials made this structure. NEP89 quenched the two films, and PET-MAD relaxed them, and then, with every mass set to 25 u, melted the middle of the stack at 5000 K, held it at 3200 K for 4.5 ps, cooled it to 1400 K in 9 ps and then to 100 K, and relaxed it. r²SCAN at 500 eV (PAW, Γ point, dipole correction) then relaxed it for up to 12 steps, towards 0.12 eV/Å. Atoms tagged 0 stayed where the potentials put them, and those tagged 2 moved as one body. The undoped stacks' and crystalline oxides' values were calculated beforehand in the DFT code, with the same PAW files. A threshold shift is the vacuum step of a blank, which is the same stack with a layer of HfO₂, less this stack's.", "check_against_measurements": "This method missed its check: for six elements, differences between mean shifts were 0.32 V off, where 0.25 was allowed and predicting no change gives 0.44. That supports a large change's direction, and not its size. The other quantities are unchecked.", "limits": "There is no silicon channel, gate metal or fixed charge, and the layer was put at the interface by hand. The potentials have no explicit long-range electrostatics. PET-MAD's energies favour large dipoles more than r²SCAN's do, so it probably exaggerates differences between layers. The slab's free faces can set its gap. The melt's height is fixed by an assumed volume for each oxide, which the added thickness mostly repeats.", "note": "This is one small glass. Its step scatters from glass to glass by 0.6 to 1.2 V, depending on the layer, so only the mean of many is a prediction. A state's shares are as the DFT code divides it among the atoms, and another division would give other shares.", "zero_of_the_shifts": "The blank only adds HfO₂ to HfO₂, which should shift nothing, yet its vacuum step lies 0.26 ± 0.05 V from that of the stack with no layer, for an unknown cause. So the zero of these shifts is unsure by about that much, and those from the blank were mostly more negative than the measured ones. This layer's mean shift is negative from the blank and positive from the stack with no layer, so the calculation doesn't show which way it moves a threshold.", "threshold_shift_of_all_cells_V": {"mean": -0.119, "standard_error": 0.067, "cells": 127, "mean_from_the_stack_with_no_layer": 0.142}, "r2SCAN": {"vacuum_step_hafnia_less_silica_eV": 0.209, "slab_gap_eV": 3.456, "highest_filled_state_shares": {"Si": 0.0, "O": 0.95, "Hf": 0.05, "Ta": 0.01}, "lowest_empty_state_shares": {"Si": 0.01, "O": 0.36, "Hf": 0.1, "Ta": 0.53}, "threshold_shift_V": -0.606, "largest_force_left_eV_per_angstrom": 0.119, "dopants": {"Ta": {"effective_coordination_number": 5.23, "oxygen_bond_angstrom": 1.956, "share_of_its_oxygens_on_Si": 0.2, "share_of_its_oxygens_on_Hf": 0.74}}, "Si_O_Si_bridges": 44, "oxygens_on_one_Si": 8, "O_O_bonds": 0}, "structure_from_the_learned_potentials": {"cell_angstrom": [10.5, 10.5, 30.0], "elements": "Si O O Si Si Si Si O O Si Si O Si O O O O O O Si O O Si O O O O Si O Si O Si O O O O O O Si O O O Si O Si O Si Si O Si O Si Si O O Si O O O O O O O Si O Si O O O O O O O O O O Hf O O O O O O Hf Hf O Hf Hf Hf Hf O Hf O O Hf Hf Hf O O O O O O Hf Hf O O O O O O O Hf O O Hf O O O O O Hf O Hf O O O O O O O Hf O Hf O Hf Hf O O O Hf O Hf Hf Ta O O O Ta O O O O O O O O Ta O O O Ta O Ta O Ta O O O Ta Ta O", "tags": "1110011111001010100011011001101010001010101110000111001010011011011101011112112112111111121112112111212211211121221112212111221212211211211122111111111111111111111111111111", "positions_angstrom": [[7.711, 0.622, 13.071], [4.568, 4.558, 10.405], [0.505, 9.853, 11.324], [3.596, 3.694, 6.428], [5.059, 10.08, 8.248], [7.484, 3.523, 12.154], [2.78, 6.669, 11.44], [6.496, 9.819, 18.258], [7.104, 2.002, 12.543], [0.806, 0.404, 12.52], [6.963, 6.134, 8.015], [6.933, 4.547, 8.306], [9.493, 9.783, 10.746], [4.485, 0.013, 5.038], [6.197, 4.458, 12.445], [4.47, 0.942, 7.552], [10.263, 1.675, 12.579], [0.477, 1.61, 7.695], [4.698, 9.013, 7.1], [1.615, 8.083, 6.887], [3.905, 5.992, 12.449], [10.22, 5.7, 9.209], [4.222, 6.594, 6.381], [0.346, 4.028, 11.485], [7.92, 3.623, 10.593], [10.227, 4.294, 7.037], [6.672, 10.283, 8.415], [4.518, 8.848, 10.844], [3.698, 3.419, 12.627], [5.058, 1.201, 6.035], [8.791, 3.892, 13.036], [3.952, 9.093, 5.636], [9.717, 0.119, 9.413], [4.401, 7.62, 5.1], [2.312, 8.982, 5.678], [0.42, 6.954, 6.815], [2.186, 1.168, 12.353], [8.428, 6.353, 7.313], [4.379, 3.235, 9.469], [5.656, 6.439, 7.123], [8.433, 0.822, 14.555], [4.059, 3.789, 7.976], [3.534, 1.934, 11.993], [3.513, 2.166, 10.372], [7.211, 3.242, 9.184], [4.502, 2.638, 5.584], [7.608, 0.792, 7.516], [0.862, 3.185, 7.512], [8.03, 2.126, 8.387], [7.371, 7.699, 10.782], [0.695, 9.87, 13.758], [0.776, 4.768, 10.07], [9.959, 5.845, 7.554], [2.048, 3.235, 6.412], [8.818, 8.357, 10.418], [10.395, 0.1, 7.949], [6.964, 6.806, 9.497], [1.39, 3.783, 8.939], [3.802, 5.15, 5.78], [4.295, 9.914, 9.652], [4.64, 1.073, 12.831], [8.996, 0.065, 7.087], [1.574, 7.348, 12.295], [4.638, 4.6, 12.028], [0.916, 9.347, 7.688], [10.291, 3.29, 12.849], [5.814, 2.498, 9.481], [6.115, 8.712, 10.921], [6.688, 1.162, 6.2], [2.046, 5.634, 10.49], [2.917, 7.122, 7.296], [7.491, 7.101, 12.298], [3.604, 7.759, 21.439], [9.575, 2.486, 19.921], [9.353, 6.959, 17.571], [6.742, 0.42, 24.962], [10.249, 4.141, 18.878], [4.579, 2.655, 18.135], [8.672, 6.197, 23.322], [10.167, 5.872, 19.959], [1.003, 8.412, 20.707], [9.936, 4.156, 22.581], [9.42, 8.171, 13.89], [7.579, 6.032, 17.356], [10.28, 0.893, 18.705], [3.61, 10.18, 18.212], [3.189, 1.429, 19.335], [5.404, 6.535, 20.35], [0.252, 2.538, 21.648], [5.269, 5.997, 23.832], [6.848, 6.674, 19.015], [5.594, 2.531, 21.94], [0.849, 8.567, 15.895], [3.582, 9.588, 23.79], [7.05, 10.284, 20.216], [10.336, 6.102, 22.018], [7.608, 7.775, 22.616], [3.791, 2.506, 20.892], [5.83, 2.057, 15.683], [5.424, 9.962, 15.918], [6.654, 4.998, 24.806], [6.623, 9.972, 13.452], [0.374, 7.698, 23.086], [5.502, 10.039, 23.772], [2.77, 8.684, 19.834], [7.613, 6.245, 15.175], [7.416, 2.863, 22.872], [6.272, 6.242, 22.123], [9.13, 7.76, 21.152], [3.874, 5.33, 20.138], [1.994, 2.66, 22.707], [1.294, 3.795, 20.271], [2.746, 0.732, 22.534], [6.067, 8.067, 23.942], [3.343, 8.266, 16.648], [10.184, 7.799, 19.187], [4.954, 4.795, 14.818], [6.387, 0.452, 22.155], [4.628, 4.284, 22.809], [5.707, 7.134, 16.68], [3.515, 6.728, 24.334], [2.935, 4.345, 21.532], [6.248, 4.091, 20.43], [1.646, 6.453, 16.687], [8.55, 9.454, 23.233], [9.894, 0.988, 22.677], [2.686, 7.054, 14.636], [8.906, 2.584, 24.911], [6.5, 8.575, 21.009], [1.842, 5.823, 22.3], [4.462, 1.474, 23.358], [7.15, 0.494, 16.475], [7.456, 1.812, 17.908], [8.184, 1.112, 23.793], [3.156, 10.31, 14.906], [10.201, 9.456, 22.02], [8.308, 4.239, 24.007], [9.123, 0.002, 17.154], [1.257, 1.057, 20.422], [3.481, 10.397, 20.76], [2.465, 7.856, 23.09], [1.46, 9.787, 22.838], [2.14, 10.086, 16.682], [9.718, 9.858, 15.329], [4.377, 6.511, 15.269], [3.927, 9.161, 12.328], [1.814, 1.525, 17.829], [5.411, 7.887, 14.219], [0.837, 7.673, 14.008], [8.233, 4.375, 18.402], [6.05, 4.436, 17.266], [0.388, 6.19, 14.953], [2.912, 2.88, 15.838], [9.098, 10.152, 20.059], [0.72, 0.88, 15.727], [1.566, 7.195, 18.526], [0.51, 3.387, 14.34], [7.461, 7.722, 14.158], [8.527, 10.432, 11.867], [10.092, 2.557, 17.406], [3.627, 7.58, 10.415], [4.717, 3.396, 16.233], [4.486, 7.895, 19.066], [6.528, 3.225, 18.797], [7.83, 8.996, 15.619], [5.041, 8.759, 17.446], [3.44, 5.568, 16.693], [0.858, 9.624, 18.369], [6.156, 1.635, 20.054], [1.014, 2.766, 16.096], [4.663, 9.985, 13.884], [0.957, 4.56, 17.181]]}, "structure_after_r2SCAN": {"cell_angstrom": [10.5, 10.5, 30.0], "elements": "Si O O Si Si Si Si O O Si Si O Si O O O O O O Si O O Si O O O O Si O Si O Si O O O O O O Si O O O Si O Si O Si Si O Si O Si Si O O Si O O O O O O O Si O Si O O O O O O O O O O Hf O O O O O O Hf Hf O Hf Hf Hf Hf O Hf O O Hf Hf Hf O O O O O O Hf Hf O O O O O O O Hf O O Hf O O O O O Hf O Hf O O O O O O O Hf O Hf O Hf Hf O O O Hf O Hf Hf Ta O O O Ta O O O O O O O O Ta O O O Ta O Ta O Ta O O O Ta Ta O", "tags": "1110011111001010100011011001101010001010101110000111001010011011011101011112112112111111121112112111212211211121221112212111221212211211211122111111111111111111111111111111", "positions_angstrom": [[7.764, 0.805, 13.034], [4.633, 4.642, 10.365], [0.523, 9.979, 11.334], [3.596, 3.694, 6.428], [5.059, 10.08, 8.248], [7.54, 3.684, 12.131], [2.787, 6.739, 11.361], [6.56, 10.176, 18.177], [7.129, 2.184, 12.551], [0.855, 0.576, 12.49], [6.963, 6.134, 8.015], [6.933, 4.547, 8.306], [9.511, 9.889, 10.755], [4.485, 0.013, 5.038], [6.261, 4.637, 12.393], [4.47, 0.942, 7.552], [10.322, 1.846, 12.566], [0.477, 1.61, 7.695], [4.698, 9.013, 7.1], [1.615, 8.083, 6.887], [3.906, 6.088, 12.382], [10.234, 5.737, 9.193], [4.222, 6.594, 6.381], [0.404, 4.168, 11.468], [7.978, 3.687, 10.564], [10.227, 4.294, 7.037], [6.672, 10.283, 8.415], [4.505, 8.933, 10.832], [3.807, 3.51, 12.604], [5.058, 1.201, 6.035], [8.844, 4.064, 13.004], [3.952, 9.093, 5.636], [9.742, 0.182, 9.405], [4.401, 7.62, 5.1], [2.312, 8.982, 5.678], [0.42, 6.954, 6.815], [2.245, 1.31, 12.328], [8.428, 6.353, 7.313], [4.419, 3.302, 9.466], [5.656, 6.439, 7.123], [8.498, 1.025, 14.5], [4.059, 3.789, 7.976], [3.596, 2.045, 11.942], [3.494, 2.279, 10.333], [7.234, 3.253, 9.193], [4.502, 2.638, 5.584], [7.608, 0.792, 7.516], [0.862, 3.185, 7.512], [8.03, 2.126, 8.387], [7.375, 7.787, 10.752], [0.787, 10.065, 13.747], [0.818, 4.829, 10.031], [9.959, 5.845, 7.554], [2.048, 3.235, 6.412], [8.822, 8.471, 10.426], [10.395, 0.1, 7.949], [7.0, 6.845, 9.484], [1.39, 3.783, 8.939], [3.802, 5.15, 5.78], [4.272, 9.995, 9.64], [4.748, 1.15, 12.648], [8.996, 0.065, 7.087], [1.565, 7.414, 12.193], [4.696, 4.721, 11.99], [0.916, 9.347, 7.688], [10.344, 3.46, 12.831], [5.835, 2.528, 9.523], [6.104, 8.782, 10.858], [6.688, 1.162, 6.2], [2.105, 5.697, 10.379], [2.917, 7.122, 7.296], [7.501, 7.249, 12.283], [3.67, 8.145, 21.326], [9.636, 2.857, 19.836], [9.485, 7.244, 17.467], [6.812, 0.807, 24.851], [10.314, 4.496, 18.782], [4.67, 3.006, 18.037], [8.742, 6.583, 23.211], [10.224, 6.228, 19.866], [1.057, 8.767, 20.602], [10.006, 4.543, 22.469], [9.449, 8.442, 13.8], [7.658, 6.369, 17.265], [10.364, 1.236, 18.642], [3.703, 10.527, 18.086], [3.282, 1.786, 19.229], [5.478, 6.935, 20.242], [0.317, 2.93, 21.558], [5.339, 6.383, 23.72], [6.942, 7.07, 18.904], [5.656, 2.927, 21.84], [0.914, 8.818, 15.849], [3.652, 9.975, 23.679], [7.118, 10.674, 20.121], [10.406, 6.486, 21.921], [7.678, 8.161, 22.504], [3.847, 2.88, 20.786], [5.943, 2.375, 15.585], [5.522, 10.28, 15.82], [6.724, 5.385, 24.694], [6.707, 10.126, 13.389], [0.444, 8.084, 22.974], [5.572, 10.426, 23.66], [2.818, 9.05, 19.716], [7.673, 6.502, 15.108], [7.486, 3.25, 22.761], [6.339, 6.633, 22.006], [9.193, 8.138, 21.044], [3.98, 5.702, 20.045], [2.064, 3.046, 22.595], [1.363, 4.175, 20.157], [2.816, 1.118, 22.423], [6.137, 8.454, 23.831], [3.447, 8.605, 16.518], [10.242, 8.142, 19.104], [4.989, 5.111, 14.757], [6.457, 0.839, 22.043], [4.698, 4.67, 22.697], [5.765, 7.444, 16.607], [3.585, 7.115, 24.222], [3.002, 4.732, 21.42], [6.359, 4.442, 20.323], [1.628, 6.779, 16.614], [8.62, 9.841, 23.122], [9.964, 1.375, 22.566], [2.711, 7.346, 14.549], [8.976, 2.97, 24.8], [6.561, 8.97, 20.893], [1.912, 6.209, 22.188], [4.532, 1.861, 23.247], [7.241, 0.808, 16.423], [7.552, 2.138, 17.844], [8.254, 1.499, 23.681], [3.252, 10.627, 14.805], [10.273, 9.839, 21.928], [8.378, 4.626, 23.896], [9.195, 0.282, 17.113], [1.336, 1.444, 20.307], [3.543, 10.764, 20.64], [2.535, 8.242, 22.978], [1.53, 10.173, 22.727], [2.221, 10.391, 16.577], [9.786, 10.079, 15.326], [4.389, 6.812, 15.252], [3.915, 9.261, 12.303], [1.919, 1.881, 17.708], [5.444, 8.149, 14.162], [0.887, 7.918, 13.892], [8.306, 4.721, 18.294], [6.125, 4.777, 17.17], [0.387, 6.479, 14.867], [3.008, 3.197, 15.759], [9.164, 10.53, 19.972], [0.77, 1.15, 15.662], [1.635, 7.545, 18.432], [0.59, 3.626, 14.282], [7.526, 7.986, 14.101], [8.562, 10.64, 11.81], [10.171, 2.861, 17.346], [3.637, 7.667, 10.361], [4.817, 3.696, 16.134], [4.528, 8.248, 18.958], [6.608, 3.572, 18.702], [7.9, 9.226, 15.608], [5.132, 9.091, 17.357], [3.45, 5.917, 16.656], [0.976, 9.983, 18.291], [6.174, 1.99, 19.943], [1.112, 3.048, 16.053], [4.73, 10.142, 13.813], [0.995, 4.868, 17.066]]}, "run_times": ["melt and quench of 2 cells with the learned potential PET-MAD, 64 runs (172 atoms): 2,169 to 5,211 s each on 4 vCPUs (AMD EPYC, Intel Xeon).", "r²SCAN relaxation, 128 runs (172 atoms): 123 to 933 s each on 16 vCPUs (AMD EPYC, Intel Xeon).", "HSE06 single point, 4 runs (172 atoms): 501 to 856 s each on 16 vCPUs (AMD EPYC, Intel Xeon)."]}